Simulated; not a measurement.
{"formula": "Sr4SnO6", "space_group": "R-3c", "property": "Bader charges", "method": {"name": "r²SCAN, with Bader's analysis of the density", "program": "our DFT code", "known_error": "In our tests on over 100 crystals, our DFT code's and VASP's mean charges of an element differed by 0.01 e in the median, and by about 0.3 e at most, in perchlorates, where our DFT code's match a calculation with all the electrons."}, "notes": ["Sites are numbered by element in the order of the structure's list, and are given only where an element's atoms differ by 0.05 e or more.", "A Bader charge is not an oxidation state: in a salt it's usually smaller, and in an alloy it also counts how the atoms share the space.", "Our own script averages the atoms' charges, and gives any maximum of the density on a bond between two like atoms of a non-metal or metalloid to those atoms.", "The values leave out spin–orbit coupling.", "The remaining notes are on the crystal's structure and ground state.", "The gap in r²SCAN is typically 20 to 30% too narrow, by our tests."], "values": {"mean_charges_e": {"Sr": 1.57, "Sn": 2.39, "O": -1.45}, "charges_of_unlike_sites_e": {"Sr1": 1.52, "Sr2": 1.59}, "mean_basin_volumes_Å3": {"Sr": 16.9, "Sn": 9.9, "O": 15.4}}, "structure": {"cell": {"a": 9.895, "c": 12.043}, "sites": [["Sr", "6a", 0, 0, 0.25], ["Sr", "18e", 0.3599, 0, 0.25], ["Sn", "6b", 0, 0, 0], ["O", "36f", 0.0276, 0.1851, 0.3987]], "relaxed_in": "r²SCAN", "starting_structure": "a calculated one from the Alexandria database"}, "ground_state": {"method": "r²SCAN", "program": "our DFT code", "energy_above_hull_meV_per_atom": 25, "magnetic_order": "none"}, "run_times": {"this_property": ["Our DFT code, r²SCAN single point with Bader charges (22 atoms, 108 k-points): 13 s on 4 vCPUs (AMD EPYC)."]}}